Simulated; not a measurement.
{"formula": "KAg3Mg4F12", "space_group": "Im-3", "property": "Bader charges", "method": {"name": "r²SCAN, with Bader's analysis of the density", "program": "our DFT code", "known_error": "In our tests on over 100 crystals, our DFT code's and VASP's mean charges of an element differed by 0.01 e in the median, and by about 0.3 e at most, in perchlorates, where our DFT code's match a calculation with all the electrons."}, "notes": ["A Bader charge is not an oxidation state: in a salt it's usually smaller, and in an alloy it also counts how the atoms share the space.", "Our own script averages the atoms' charges, and gives any maximum of the density on a bond between two like atoms of a non-metal or metalloid to those atoms.", "The remaining notes are on the crystal's structure and ground state.", "r²SCAN puts Cu's and Ag's filled d levels too high, so such a compound's gap is typically 1 to 2 eV too narrow, and can close."], "values": {"mean_charges_e": {"K": 0.88, "Ag": 0.79, "Mg": 1.79, "F": -0.87}, "mean_basin_volumes_Å3": {"K": 16.1, "Ag": 17.9, "Mg": 4.4, "F": 12.8}}, "structure": {"cell": {"a": 7.848}, "sites": [["K", "2a", 0, 0, 0], ["Ag", "6b", 0, 0.5, 0.5], ["Mg", "8c", 0.25, 0.25, 0.25], ["F", "24g", 0, 0.2214, 0.2755]], "relaxed_in": "r²SCAN", "starting_structure": "a calculated one from the Alexandria database"}, "ground_state": {"method": "r²SCAN", "program": "our DFT code", "energy_above_hull_meV_per_atom": 2, "magnetic_order": "none"}, "run_times": {"this_property": ["Our DFT code, r²SCAN single point with Bader charges (20 atoms, 6×6×6 k-mesh): 12 s on 4 vCPUs (AMD EPYC)."]}}